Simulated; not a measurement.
{"formula": "Y2Co3Al9", "space_group": "Cmcm", "property": "Bader charges", "method": {"name": "r²SCAN, with Bader's analysis of the density", "program": "our DFT code", "known_error": "In our tests on over 100 crystals, our DFT code's and VASP's mean charges of an element differed by 0.01 e in the median, and by about 0.3 e at most, in perchlorates, where our DFT code's match a calculation with all the electrons."}, "notes": ["Sites are numbered by element in the order of the structure's list, and are given only where an element's atoms differ by 0.05 e or more.", "A Bader charge is not an oxidation state: in a salt it's usually smaller, and in an alloy it also counts how the atoms share the space.", "Our own script averages the atoms' charges, and gives any maximum of the density on a bond between two like atoms of a non-metal or metalloid to those atoms.", "Electrons between the atoms, as in an electride, count as an atom's unless the density has a maximum there."], "values": {"mean_charges_e": {"Y": 1.47, "Co": -3.52, "Al": 0.85}, "charges_of_unlike_sites_e": {"Co1": -3.46, "Co2": -3.56, "Al1": 0.46, "Al2": 1.11, "Al3": 0.66, "Al4": 0.91}, "mean_basin_volumes_Å3": {"Y": 15.1, "Co": 27.2, "Al": 11.7}}, "structure": {"cell": {"a": 12.646, "b": 7.432, "c": 9.242}, "sites": [["Y", "8g", 0.1597, 0.1676, 0.25], ["Co", "4a", 0, 0, 0], ["Co", "8e", 0.329, 0, 0], ["Al", "4c", 0, 0.8736, 0.25], ["Al", "8f", 0, 0.3321, 0.0374], ["Al", "8g", 0.1073, 0.5538, 0.25], ["Al", "16h", 0.1688, 0.1667, 0.571]], "relaxed_in": "r²SCAN", "starting_structure": "a measured one from the Crystallography Open Database"}, "ground_state": {"method": "r²SCAN", "program": "our DFT code", "energy_above_hull_meV_per_atom": 0, "magnetic_order": "none"}, "run_times": {"this_property": ["Our DFT code, r²SCAN single point with Bader charges (28 atoms, 240 k-points): 47 s on 16 vCPUs (AMD EPYC)."]}}